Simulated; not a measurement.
{"formula": "Sr2MgP2", "space_group": "Cmc2_1", "property": "Seebeck coefficient against doping and temperature", "of": {"carriers": "electrons"}, "method": {"name": "Boltzmann equation at a constant relaxation time, on r²SCAN's bands with spin–orbit coupling and without rVV10", "program": "The DFT code and BoltzTraP2 26.3.1", "known_error": "In our only tests with gaps over 1 eV in r²SCAN, on three oxides and TiCoSb, whose gaps reach 2.2 eV, it fell short of all 14 measured coefficients, typically by a third. Our checks add no k-points between the lines that a note describes, so a value can occasionally be off by several times what they show, above all where many bands cross near an edge, as in a supercell."}, "notes": ["Each mass is that of one parabolic band with as many electrons and the same conductivity or Seebeck coefficient.", "The values without an axis are for grains of all orientations side by side.", "While one sign of carrier conducts, the coefficient depends on how the relaxation time changes with energy, and not on its length. The second set of values has scattering in proportion to the density of states, which in doped crystals missed measurements by more, nearly always falling short, and sometimes had the wrong sign.", "Doping only moves the Fermi level in the static crystal's bands, which is crude at 10²¹ per cm³. Phonon drag and polarons are left out, and whether the crystal can be so doped or so heated isn't calculated.", "The remaining notes are on the crystal's structure and ground state.", "The gap in r²SCAN+rVV10 is typically 20 to 30% too narrow, by our tests."], "values": {"net_doping_per_cm3": [1e+18, 1e+19, 1e+20, 1e+21], "seebeck_coefficient_microvolt_per_K": {"300 K": [-406, -215, -71, -33], "600 K": [-503, -308, -141, -67], "900 K": [-577, -381, -204, -96]}, "seebeck_coefficient_with_scattering_by_density_of_states_microvolt_per_K": {"300 K": [-359, -171, -39, -13], "600 K": [-443, -248, -75, -4], "900 K": [-495, -298, -114, -6]}, "seebeck_coefficient_by_axis_microvolt_per_K": {"a": {"300 K": [-406, -215, -71, -31], "600 K": [-502, -307, -138, -63], "900 K": [-572, -376, -198, -91]}, "b": {"300 K": [-406, -215, -70, -21], "600 K": [-499, -304, -132, -46], "900 K": [-562, -366, -184, -70]}, "c": {"300 K": [-406, -215, -72, -43], "600 K": [-512, -318, -160, -82], "900 K": [-604, -409, -237, -116]}}, "conductivity_over_relaxation_time_1e18_per_ohm_m_s": {"300 K": [0.069, 0.68, 6.3, 41], "600 K": [0.064, 0.64, 5.9, 39], "900 K": [0.057, 0.57, 5.3, 37]}, "conductivity_over_relaxation_time_by_axis_1e18_per_ohm_m_s": {"a": {"300 K": [0.14, 1.4, 13, 74], "600 K": [0.13, 1.3, 12, 72], "900 K": [0.11, 1.1, 10, 68]}, "b": {"300 K": [0.031, 0.3, 2.8, 13], "600 K": [0.028, 0.28, 2.5, 12], "900 K": [0.024, 0.24, 2.2, 12]}, "c": {"300 K": [0.036, 0.35, 3.2, 35], "600 K": [0.034, 0.34, 3.2, 33], "900 K": [0.033, 0.33, 3.2, 31]}}, "undoped_seebeck_coefficient_microvolt_per_K": {"900 K": -498}, "undoped_seebeck_coefficient_with_scattering_by_density_of_states_microvolt_per_K": {"900 K": -833}, "undoped_seebeck_coefficient_by_axis_microvolt_per_K": {"a": {"900 K": -585}, "b": {"900 K": -265}, "c": {"900 K": -413}}, "undoped_conductivity_over_relaxation_time_1e18_per_ohm_m_s": {"900 K": 0.00024}, "undoped_conductivity_over_relaxation_time_by_axis_1e18_per_ohm_m_s": {"a": {"900 K": 0.00046}, "b": {"900 K": 0.00012}, "c": {"900 K": 0.00015}}, "undoped_carriers_of_each_sign_per_cm3": {"900 K": 3100000000000000.0}, "fermi_level_above_the_conduction_band_bottom_eV": {"300 K": [-0.06, 0.01, 0.14, 0.42], "600 K": [-0.17, -0.05, 0.12, 0.41], "900 K": [-0.31, -0.13, 0.08, 0.38]}, "conductivity_mass_in_electron_masses": {"300 K": [0.41, 0.41, 0.45, 0.69], "600 K": [0.44, 0.44, 0.48, 0.72], "900 K": [0.49, 0.5, 0.53, 0.76]}, "seebeck_mass_in_electron_masses": {"300 K": [0.51, 0.51, 0.53, 1.1], "600 K": [0.54, 0.54, 0.6, 1.1], "900 K": [0.64, 0.64, 0.71, 1.1]}, "highest_power_factor_over_relaxation_time_1e10_W_per_m_K2_s": {"300 K": 5.7, "600 K": 18, "900 K": 34}, "doping_at_that_power_factor_per_cm3": {"300 K": 6e+20, "600 K": 7e+20, "900 K": 9e+20}, "seebeck_coefficient_at_that_power_factor_microvolt_per_K": {"300 K": -47, "600 K": -77, "900 K": -102}, "with_a_coefficient_of_at_least_100_microvolt_per_K": {"highest_power_factor_over_relaxation_time_1e10_W_per_m_K2_s": {"300 K": 3.7, "600 K": 15}, "doping_at_that_power_factor_per_cm3": {"300 K": 3e+19, "600 K": 3e+20}, "seebeck_coefficient_at_that_power_factor_microvolt_per_K": {"300 K": -132, "600 K": -100}}, "gap_of_these_bands_eV": 1.63}, "structure": {"cell": {"a": 4.321, "b": 16.373, "c": 7.532}, "sites": [["Sr", "4a", 0, 0.0386, 0], ["Sr", "4a", 0, 0.2038, 0.3342], ["Mg", "4a", 0, 0.4052, 0.1474], ["P", "4a", 0, 0.1706, 0.7289], ["P", "4a", 0, 0.4415, 0.7992]], "relaxed_in": "r²SCAN+rVV10", "starting_structure": "a calculated one, made by putting other elements into a structure from the Materials Project or the Crystallography Open Database and relaxing it with the learned potential PET-OMat"}, "ground_state": {"method": "r²SCAN+rVV10", "program": "dft", "energy_above_hull_meV_per_atom": 0, "magnetic_order": "none"}, "notes_on_the_results": {"notes": ["The bands have a gap of 1.63 eV, against a gap of 1.64 eV without spin–orbit coupling.", "Within 0.3 eV of their bottom, the conduction bands have minima at the zone-boundary point k = (0, 1, 0) (one valley), at the zone-boundary point k = (0.5, 0.5, 0) (one valley, in one spin–orbit branch, 0.29 eV higher) and at the zone-boundary point k = (0.5, 0.5, 0) (2 valleys, in one spin–orbit branch, 0.29 eV higher). Here k is in the reciprocal axes of the conventional cell. Valleys with a barrier of under 15 meV between them count as one. Where the coupling parts the spins, a valley that is named for a point may lie beside it. Where two bands cross, the interpolation can make the crossing look like a valley.", "The sums count the calculated bands' states within 1.2 eV of the band edges, with BoltzTraP2's limit on the Fermi function's argument (fd._FD_XMAX) set to 60. For the second set, our script finds the mean squared velocity at each energy in bins of 0.005 meV, on up to eight randomly shifted k-meshes.", "BoltzTraP2 interpolated the bands from 330 k-points that symmetry leaves distinct, and misses further points near the edges by about 1 meV. The crystal's lattice planes lie up to 8.2 Å apart, so each k-point near a band edge was put on a line of 16 across the zone, at right angles to those planes. As a check, the sums were repeated with lines of half as many, and with a Fourier series that is smoother from one line to the next, each time with other random shifts. That changes the given tables of Seebeck coefficients and conductivities by 2% or less, with a coefficient's size taken as at least 86 μV/K and at most 500.", "The undoped values hang on the gap, and the coefficient above all on the assumption that electrons and holes have the same relaxation time. At 900 K they hold only for a perfect crystal, since a real one's defects can outnumber so few carriers. At 300 and 600 K so few carriers cross the gap that they aren't given.", "The highest power factor is sought among the dopings of 10¹⁷ to 10²¹ per cm³ that give the coefficient the carriers' own sign, and leave the Fermi level within 0.5 eV of the gap. At 300 and 600 K its coefficient is under 100 μV/K in size, so the carriers' own conduction of heat would leave a poor thermoelectric."]}, "run_times": {"this_property": ["r²SCAN single point, 2 runs (10 atoms): 11 s (40 k-points) and 21 s (160 k-points) on 4 vCPUs (AMD EPYC).", "r²SCAN single point with band energies, 2 runs (10 atoms, 40 k-points): 14 s (bands at 8 k-points) and 22 s (bands at 66 k-points) on 4 vCPUs (AMD EPYC).", "r²SCAN+SOC single point with band energies, 3 runs (10 atoms, 40 k-points): from 15 s (bands at 37 k-points) to 29 s (bands at 90 k-points) on 16 vCPUs (AMD EPYC), summing to 62 s.", "r²SCAN+SOC single point with band energies (10 atoms, 40 k-points, bands at 178 k-points): 1.7 min on 16 vCPUs (Intel Xeon).", "BoltzTraP2, band interpolation and Boltzmann transport, 3 runs (10 atoms, 24 bands): from 21 s (330 irreducible k-points) to 24 s (222 irreducible k-points) on 4 vCPUs (AMD EPYC), summing to 67 s.", "BoltzTraP2, band interpolation and search for valleys (10 atoms, 24 bands, 158 irreducible k-points): 4 s on 4 vCPUs (AMD EPYC).", "Together these used 54 vCPU-minutes."]}}